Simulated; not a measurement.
{"formula": "MgCuAs", "space_group": "P4/nmm", "property": "relaxed structure and formation energy", "method": {"name": "r²SCAN", "program": "dft", "known_error": "On compounds other than oxides and halides in our tests, it missed measured formation enthalpies by 0.06 eV per atom and volumes by 1.6% on average. Its competing phases and elements may have used any of our builds. Put on one zero, their energies agreed within 0.13 meV per atom in nine of ten, but about one magnetic run in fifty ended in another state."}, "notes": ["A learned potential took the relaxation's first steps, and DFT finished it. No distortion of lower symmetry was looked for, except any that an order of spins or orbitals brings, so the crystal may be unstable against one.", "The hull is built from a list of measured and predicted phases of these elements, in the same method. Most of those were relaxed by a learned potential and then loosely by DFT, which in a few left the potential's cell as it was.", "In our tests the cohesive energies of 22 transition metals missed by 0.4 eV per atom on average, and a compound carries its elements' errors in proportion.", "The formation energy is relative to hcp Mg, fcc Cu and black As (not its usual form).", "A real form can lie above another if it is made at high pressure or temperature. DFT can also misrank two forms, as r²SCAN puts rutile above anatase, and hcp Co above bcc."], "caution": "Some of these results are doubtful; see the notes after them.", "values": {"formation_energy_eV_per_atom": -0.426, "energy_above_hull_meV_per_atom": 22, "cohesive_energy_eV_per_atom": 3.25, "band_gap_eV": 0.12, "gap_is_direct": true, "least_direct_gap_eV": 0.12, "density_g_per_cm3": 5.5, "volume_Å3_per_atom": 16.39, "magnetic_order": "none", "dimensions_of_bonding": 3, "is_polar": false, "nearest_neighbours_Å": {"Cu–As": 2.54, "Mg–As": 2.67}, "neighbours": {"Mg": "5 As (1 at 2.67 and 4 at 2.83 Å) and 4 Cu at 2.82 Å", "Cu": "4 As at 2.54 Å, 4 Cu at 2.80 Å and 4 Mg at 2.82 Å [CuAs₄ tetrahedron, angles 103 to 113°]", "As": "4 Cu at 2.54 Å and 5 Mg (1 at 2.67 and 4 at 2.83 Å)"}, "shortest_distances_of_other_pairs_Å": {"Mg–Mg": 3.59}, "lowest_mixture_of_other_formulas": [{"formula": "Mg3As2", "space_group": "Ia-3", "share_of_atoms": 0.5, "formation_energy_eV_per_atom": -0.794, "structure_is_from": "the Materials Project"}, {"formula": "Cu", "share_of_atoms": 0.333}, {"formula": "MgAs4", "space_group": "P4_12_12", "share_of_atoms": 0.167, "formation_energy_eV_per_atom": -0.305, "structure_is_from": "the Materials Project"}], "energy_above_that_mixture_meV_per_atom": 22}, "measured": ["Measured: volume 16.31 Å³/atom (diffraction)."], "structure": {"origin_choice": 2, "cell": {"a": 3.961, "c": 6.266}, "sites": [["Mg", "2c", 0.25, 0.25, 0.3209], ["Cu", "2a", 0.75, 0.25, 0], ["As", "2c", 0.25, 0.25, 0.7466]], "relaxed_in": "r²SCAN", "before_relaxation": {"source": "a calculated one from the Materials Project", "space_group": "P4/nmm", "origin_choice": 2, "cell": {"a": 3.972, "c": 6.237}, "sites": [["Mg", "2c", 0.25, 0.25, 0.3183], ["Cu", "2a", 0.75, 0.25, 0], ["As", "2c", 0.25, 0.25, 0.7465]]}}, "notes_on_the_results": {"notes": ["With a gap as narrow as this crystal's, r²SCAN can put the wrong valley lowest, as it does in Ge.", "Through its 5 As, Mg shares edges with 8 Mg and 4 Cu, and corners with 4 Mg (Mg–As–Mg 163°) and 12 Cu. Through its 4 As, Cu shares edges with 4 Mg and 4 Cu, and corners with 12 Mg and 4 Cu (Cu–As–Cu 103°).", "Another structure of this formula, in space group Pnma, lies 7 meV per atom below the crystal. That structure has a formation energy of −0.432 eV per atom and 16.2 Å³ per atom, and is listed with 12 atoms in its primitive cell. On its own mesh of k-points, that structure's gap is zero in r²SCAN.", "The relaxed crystal is itself among the listed phases, one from the Materials Project, and the Materials Project or the COD lists a sample in its space group.", "No moments survive from a start with parallel spins.", "The band gap is direct, at Γ.", "In r²SCAN, a gap as narrow as this crystal's is often half the real one, or less."]}, "run_times": {"relaxation_and_ground_state": ["r²SCAN single point, 5 runs (6 atoms): from 6 s (128 k-points, light settings) to 16 s (384 k-points) on 4 vCPUs (Intel Xeon), summing to 61 s.", "r²SCAN relaxation (6 atoms, 192 k-points, 5 steps): 8 s on 4 vCPUs (Intel Xeon 6975P-C).", "r²SCAN single point with band energies, 3 runs (6 atoms, 216 k-points): from 6 s (bands at 3 k-points) to 14 s (bands at 144 k-points) on 4 vCPUs (Intel Xeon), summing to 29 s.", "Together these used 6.5 vCPU-minutes."]}}